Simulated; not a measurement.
{"formula": "Sc5InSi2", "space_group": "I4/mcm", "property": "magnetic ground state among collinear orders", "method": {"name": "r²SCAN", "program": "dft", "known_error": "On metals with no moment on V to Ni or in an f shell in our tests, it told rightly whether a magnet has a net moment or is an antiferromagnet in 4 of 7, gave moments to 7 of 18 that have no magnetic order, and made weak magnets' moments several times too large. Its competing phases and elements may have used any of our builds. Put on one zero, their energies agreed within 0.13 meV per atom in nine of ten, but about one magnetic run in fifty ended in another state."}, "notes": ["The moments are spins alone, and a site's is that within a sphere whose radius is about 0.4 of its atom's shortest bond.", "A label such as Sc1 counts that element's sites, in the structure's order.", "The polarisation is averaged over about 0.1 eV."], "caution": "Some of these results are doubtful; see the notes after them.", "structure": {"cell": {"a": 7.207, "c": 12.987}, "sites": [["Sc", "4c", 0, 0, 0], ["Sc", "16l", 0.1648, 0.6648, 0.1387], ["In", "4a", 0, 0, 0.25], ["Si", "8h", 0.3684, 0.8684, 0]], "relaxed_in": "r²SCAN", "starting_structure": "a calculated one from the Alexandria database"}, "values": {"magnetic_order": "ferromagnetic", "kind_of_order_is_decided_in_this_method": false, "net_moment_μB_per_formula_unit": 0.84, "magnetisation_T": 0.058, "site_moments_μB": {"Sc1": 0.04, "Sc2": 0.08}, "spin_polarisation_at_fermi_level_percent": 8, "list_of_orders": [{"order": "parallel spins", "energy_meV_per_magnetic_atom": 0}, {"order": "no moments", "energy_meV_per_magnetic_atom": 3.7}]}, "ground_state": {"method": "r²SCAN", "program": "dft", "energy_above_hull_meV_per_atom": 22}, "notes_on_the_results": {"notes": ["By their coarse meshes of k-points, the list's energies can be several meV off.", "The magnetic order is undecided, since the lowest states are too close to rank with confidence. One of them has no moments, and the values are for another. DFT often gives a metal weak moments that the real one lacks, so this one's may not be real.", "No state is clearly lower than this one, of those found from seven collinear starts. The list's distances and energies, per magnetic atom, are from rougher runs with fewer k-points, on the structure relaxed from parallel spins. With the two compared states relaxed and with the full k-points, the best other state lies 3.7 meV per magnetic atom higher. One rougher run, whose opposed spins are slight within the atomic spheres, ended 0.8 meV per magnetic atom below parallel spins, and isn't counted among the other states. The atoms that count as magnetic here are 4/5 of the Sc."]}}